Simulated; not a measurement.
{"formula": "C15H14Br2N2O3", "space_group": "P-1", "property": "Bader charges", "method": {"name": "r²SCAN+rVV10, with Bader's analysis of the density", "program": "our DFT code", "known_error": "In our tests on over 100 crystals, our DFT code's and VASP's mean charges of an element differed by 0.01 e in the median, and by about 0.3 e at most, in perchlorates, where our DFT code's match a calculation with all the electrons."}, "notes": ["Sites are numbered by element in the order of the structure's list, and are given only where an element's atoms differ by 0.05 e or more.", "A Bader charge is not an oxidation state: in a salt it's usually smaller, and in an alloy it also counts how the atoms share the space.", "Our own script averages the atoms' charges, and gives any maximum of the density on a bond between two like atoms of a non-metal or metalloid to those atoms.", "The remaining notes are on the crystal's structure and ground state.", "In a crystal of molecules, the gap in r²SCAN+rVV10 was typically 35 to 45% narrower than by G₀W₀ in our tests."], "caution": "The crystal's structure or ground state is in some doubt; see the notes after the results.", "structure": {"cell": {"a": 7.132, "b": 8.21, "c": 13.499, "alpha": 96.95, "beta": 102.2, "gamma": 95.25}, "sites": [["C", "2i", 0.0649, 0.27, 0.2124], ["C", "2i", 0.187, 0.2391, 0.9072], ["C", "2i", 0.1845, 0.3329, 0.8283], ["C", "2i", 0.2238, 0.099, 0.5697], ["C", "2i", 0.2409, 0.1851, 0.4896], ["C", "2i", 0.3476, 0.1174, 0.0546], ["C", "2i", 0.3614, 0.2202, 0.9729], ["C", "2i", 0.3604, -0.0126, 0.7256], ["C", "2i", 0.3592, 0.4061, 0.815], ["C", "2i", 0.4165, 0.7597, 0.4423], ["C", "2i", 0.3859, 0.0792, 0.644], ["C", "2i", 0.4286, 0.8475, 0.3609], ["C", "2i", 0.4222, 0.2558, 0.4834], ["C", "2i", 0.4655, 0.6131, 0.1222], ["C", "2i", 0.4648, 0.7054, 0.0425], ["H", "2i", -0.006, 0.6519, 0.7334], ["H", "2i", 0.0401, 0.8755, 0.9173], ["H", "2i", 0.1741, 0.3464, 0.1867], ["H", "2i", 0.0528, 0.1787, 0.9183], ["H", "2i", 0.0494, 0.345, 0.7768], ["H", "2i", 0.0831, 0.0482, 0.5777], ["H", "2i", 0.1355, 0.1743, 0.2507], ["H", "2i", 0.1144, 0.2017, 0.433], ["H", "2i", 0.2147, 0.9351, 0.7271], ["H", "2i", 0.312, 0.9239, 0.2389], ["H", "2i", 0.3308, 0.5577, 0.1352], ["H", "2i", 0.3266, 0.7189, 0.9941], ["H", "2i", 0.3526, 0.8365, 0.8746], ["H", "2i", 0.437, 0.3264, 0.4221], ["O", "2i", 0.0909, 0.8003, 0.8708], ["O", "2i", 0.1936, 0.0392, 0.0582], ["O", "2i", 0.2696, 0.8582, 0.2902], ["N", "2i", 0.4905, 0.0278, 0.2047], ["N", "2i", 0.4889, 0.8869, 0.8724], ["Br", "2i", 0.1715, 0.6542, 0.4473], ["Br", "2i", 0.3551, 0.5308, 0.7053]], "relaxed_in": "r²SCAN+rVV10", "starting_structure": "a measured one from the Crystallography Open Database"}, "values": {"mean_charges_e": {"C": 0.2, "H": 0.18, "O": -1.21, "N": -0.85, "Br": -0.08}, "charges_of_unlike_sites_e": {"C1": 0.49, "C2": -0.03, "C3": 0.02, "C4": -0.02, "C5": -0.01, "C6": 1.47, "C7": -0.03, "C8": 0.65, "C9": -0.13, "C10": -0.09, "C11": 0.01, "C12": 0.66, "C13": 0.01, "C14": 0.03, "C15": -0.02, "H1": 0.04, "H2": 0.63, "H3": 0.01, "H4": 0.11, "H5": 0.1, "H6": 0.06, "H7": 0.03, "H8": 0.05, "H9": 0.08, "H10": 0.64, "H11": 0.07, "H12": 0.1, "H13": 0.51, "H14": 0.07, "N1": -0.83, "N2": -0.88}, "mean_basin_volumes_Å3": {"C": 9.9, "H": 5.7, "O": 16.4, "N": 12.1, "Br": 34.8}}, "ground_state": {"method": "r²SCAN+rVV10", "program": "our DFT code", "energy_above_hull_meV_per_atom": 307, "magnetic_order": "none"}, "notes_on_the_results": {"notes": ["The basins leave out 3% of the cell, where the density is under 0.001 electrons per bohr³.", "The remaining notes are on the crystal's structure and ground state.", "The crystal's relaxation moved far from the starting structure.", "Its volume ends 6% smaller and its cell's b ends 10% shorter than in the measured structure from which it began. The calculation leaves out thermal and zero-point expansion."]}, "run_times": {"this_property": ["Our DFT code, r²SCAN+rVV10 single point with Bader charges (72 atoms, 72 k-points): 58 s on 16 vCPUs (Intel Xeon)."]}}